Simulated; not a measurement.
{"reaction": "SiH3(OiPr) → SiH2(OiPr) + H", "what": "Loss of H from isopropoxysilane as a radical, in the gas", "ligands": {"OiPr": "isopropoxo"}, "about": "Each species is calculated as one uncharged molecule in vacuum, in its lowest form found, whatever its form in a real solid, liquid or vapour. Molecules are chosen to fill series, and some have never been made.", "series": ["Loss of H from MH3(OiPr) as a radical, in the gas", "Loss of X from Si(OiPr)X3 as a radical, in the gas", "Loss of H from SiH3Z as a radical, in the gas"], "method": {"program": "The DFT code, in Gaussian basis sets, with all electrons and scalar relativity (X2C).", "structures": "Shapes, conformers and spins were searched with the learned potential OrbMol-v2. The lowest few of each spin were then relaxed in PBE0-D3(BJ), which also gave the harmonic vibrations. That used x2c-TZVPPall on C and H, and the energies' basis on other atoms.", "energies": "Single points on those structures, each with a search for lower electronic states, in x2c-TZVPPall (quadruple zeta from K on) with added diffuse functions, and with no counterpoise correction. Open shells are unrestricted, and so is a singlet where that lowers it. Each species has the spin that is lowest in ωB97M-V, which is the main method. ωB97M(2) is a double hybrid.", "CCSD(T)": "On restricted Hartree–Fock orbitals, in x2c-TZVPPall, plus MP2's change on going to x2c-QZVPPall with added diffuse functions. Hf to Hg instead have cc-pwCVTZ-PP and cc-pwCVQZ-PP, with core potentials. The valence is correlated, with any shells just under it, and the rest is frozen. It isn't extrapolated to a complete basis.", "thermal_terms": "An ideal gas at 1 bar, of rigid rotors with PBE0-D3(BJ)'s unscaled harmonic vibrations. The entropy of modes under about 100 cm⁻¹ is damped by Grimme's formula. Only one conformer counts, so entropies and free energies of floppy molecules are rough. All the methods share these terms, and the spin–orbit shift.", "charges_and_bond_orders": "Intrinsic charges and spin populations come from the DFT code's own form of intrinsic atomic orbitals, and bond orders are Wiberg–Mayer indices in similar orbitals.", "spin_orbit_coupling": "Only degenerate radicals' first-order lowering is counted, from their PBE0 orbitals, or for a free atom from the DFT code's built-in PBE atom."}, "check_against_measurements": "On 36 measured main-group bond enthalpies (nearly all to H, halogens or alkyls, and none of them to Ga or In), ωB97M-V is off by a mean of 10 kJ/mol (3.1%), and passes the marks that were set beforehand. Its changes between like molecules are 18% off, and 40 of the 40 clear ones have the right sign. The other methods' mean errors are PBE0-D3(BJ) 4.7% on 39, r²SCAN-D4 5.4% on 39, ωB97M(2) 3.3%, CCSD(T) 3.3% on 38. Cases that the two ωB97M functionals were probably fitted to don't count for those.", "check_of_the_search": "Of 139 random reactions that were searched again, with 2.5 times the effort and other random starts, 0 of 263 species and 2 of 32 saddles came out over 4 kJ/mol lower. The largest fall in a barrier was 41 kJ/mol (13%). The reaction enthalpies moved by a mean of 0.1 kJ/mol (0.04%). That leaves out 1 whose repeat hadn't ended.", "products_less_reactants": {"enthalpy_at_298_K_kJ_per_mol": {"ωB97M-V": 387.7, "PBE0-D3(BJ)": 364.3, "r²SCAN-D4": 365.2, "ωB97M(2)": 386.9, "CCSD(T)": 386.4}, "agreement": "The 5 values agree on its sign. They span 23 kJ/mol, or 6% of ωB97M-V's.", "its_parts_kJ_per_mol": {"ωB97M-V electronic energy": 407.1, "spin–orbit shift": 0.0, "PBE0-D3(BJ) zero-point energy": -25.1, "heating to 298 K": 5.7}, "PBE0-D3(BJ)_entropy_at_298_K_J_per_mol_K": 116, "ωB97M-V_Gibbs_energy_at_1_bar_kJ_per_mol": {"298 K": 353, "500 K": 329, "700 K": 303}, "D3(BJ)_dispersion's_part_of_PBE0's_value_kJ_per_mol": 0.8}, "the_broken_bond_in_PBE0-D3(BJ)": {"ligand": "H", "distances_Å": {"Si–H": 1.49}, "bond_order": 0.91, "relaxed_force_constant_N_per_m": 276, "ligand's_intrinsic_charge_e": -0.16, "ligand's_Bader_charge_e": -0.68, "electronic_energy_to_part_the_unrelaxed_fragments_kJ_per_mol": 386, "their_relaxation_afterwards_kJ_per_mol": {"the rest": -3, "the ligand": 0}}, "ceilings_on_the_rate": {"method": "A rough ceiling, as no path was searched: the equilibrium constant, times the rate at which the two products would rejoin if every collision of hard spheres 5 Å across did so, and at most kT/h. A barrier to rejoining, a change of spin or the need to line up makes the real rate lower, perhaps by powers of ten. It's the forward rate alone, in the high-pressure limit, so a small molecule at a reactor's pressure can be far slower, and a surface far faster. The rates aren't checked against measurements, and an error of 10 kJ/mol changes one 8-fold at 300 °C. The methods share their entropies, whose error can be tenfold too, and isn't in the spread.", "200 °C": {"log10_of_the_rate_per_s": {"ωB97M-V": -26.1, "PBE0-D3(BJ)": -23.5, "r²SCAN-D4": -23.6, "ωB97M(2)": -26.0, "CCSD(T)": -25.9}, "spread_across_methods_in_powers_of_ten": 2.6, "in_ωB97M-V": {"set_by": "the products' parting", "ΔH_kJ_per_mol": 390, "log10_of_the_prefactor_of_exp(−ΔH/RT)_per_s": 17.0}}, "300 °C": {"log10_of_the_rate_per_s": {"ωB97M-V": -18.6, "PBE0-D3(BJ)": -16.4, "r²SCAN-D4": -16.5, "ωB97M(2)": -18.5, "CCSD(T)": -18.5}, "spread_across_methods_in_powers_of_ten": 2.1, "in_ωB97M-V": {"set_by": "the products' parting", "ΔH_kJ_per_mol": 391, "log10_of_the_prefactor_of_exp(−ΔH/RT)_per_s": 17.1}}, "400 °C": {"log10_of_the_rate_per_s": {"ωB97M-V": -13.3, "PBE0-D3(BJ)": -11.5, "r²SCAN-D4": -11.6, "ωB97M(2)": -13.2, "CCSD(T)": -13.2}, "spread_across_methods_in_powers_of_ten": 1.8, "in_ωB97M-V": {"set_by": "the products' parting", "ΔH_kJ_per_mol": 392, "log10_of_the_prefactor_of_exp(−ΔH/RT)_per_s": 17.1}}}, "species": [{"species": "SiH3(OiPr)", "name": "isopropoxysilane", "formula": "C3H10OSi", "spin": "singlet", "starts_relaxed": {"by the learned potential": 24, "by DFT, until clearly higher": 2}, "in_PBE0-D3(BJ)": {"bonds_to_the_centre": [{"ligand": "H", "count": 2, "distances_Å": {"Si–H": 1.49}, "bond_order": 0.91, "relaxed_force_constant_N_per_m": 276, "ligand's_intrinsic_charge_e": -0.16}, {"ligand": "H", "count": 1, "distances_Å": {"Si–H": 1.48}, "bond_order": 0.95, "relaxed_force_constant_N_per_m": 290, "ligand's_intrinsic_charge_e": -0.13}, {"ligand": "OiPr", "count": 1, "distances_Å": {"Si–O": 1.64}, "bond_order": 0.8, "relaxed_force_constant_N_per_m": 474, "ligand's_intrinsic_charge_e": -0.44}], "angles_degrees": {"H–Si–H": [108, 110, 111], "H–Si–O": [107, 110, 112]}, "centre's_charge_e": {"intrinsic": 0.9, "Bader": 2.87}, "dipole_moment_D": 1.23, "highest_filled_level_eV": -8.05, "orbital_gap_eV": 7.86, "zero_point_energy_kJ_per_mol": 324.0, "entropy_at_298_K_J_per_mol_K": 359, "strongest_harmonic_infrared_bands_[cm⁻¹,km/mol]": [[958, 118], [976, 233], [1064, 146], [1163, 122], [2195, 233]], "atoms_Å": "Si 0.000 0.000 0.000; H -0.962 0.465 1.038; H -0.078 -1.486 -0.055; H -0.351 0.562 -1.323; C 3.089 1.495 1.833; C 2.142 0.338 1.609; C 2.849 -1.001 1.637; O 1.512 0.532 0.347; H 3.850 1.509 1.051; H 2.551 2.442 1.807; H 3.587 1.402 2.801; H 1.373 0.353 2.396; H 2.150 -1.821 1.464; H 3.329 -1.162 2.604; H 3.615 -1.034 0.859"}}, {"species": "SiH2(OiPr)", "name": "dihydrido(isopropoxo)silicon", "formula": "C3H9OSi", "spin": "doublet", "⟨S²⟩_in_ωB97M-V": 0.751, "starts_relaxed": {"by the learned potential": 32, "by DFT, until clearly higher": 3}, "in_PBE0-D3(BJ)": {"bonds_to_the_centre": [{"ligand": "H", "count": 1, "distances_Å": {"Si–H": 1.488}, "bond_order": 0.95, "relaxed_force_constant_N_per_m": 274, "ligand's_intrinsic_charge_e": -0.11}, {"ligand": "H", "count": 1, "distances_Å": {"Si–H": 1.499}, "bond_order": 0.93, "relaxed_force_constant_N_per_m": 259, "ligand's_intrinsic_charge_e": -0.14}, {"ligand": "OiPr", "count": 1, "distances_Å": {"Si–O": 1.644}, "bond_order": 0.9, "relaxed_force_constant_N_per_m": 463, "ligand's_intrinsic_charge_e": -0.41}], "angles_degrees": {"H–Si–H": [111], "H–Si–O": [106, 110]}, "centre's_charge_e": {"intrinsic": 0.67, "Bader": 2.13}, "centre's_intrinsic_spin_population": 0.84, "dipole_moment_D": 1.4, "highest_filled_level_eV": -5.7, "orbital_gap_eV": 3.7, "zero_point_energy_kJ_per_mol": 298.9, "entropy_at_298_K_J_per_mol_K": 360, "strongest_harmonic_infrared_bands_[cm⁻¹,km/mol]": [[907, 78], [1058, 168], [1156, 132], [2126, 97], [2196, 137]], "atoms_Å": "Si 0.000 0.000 0.000; H -1.223 0.792 -0.303; H -0.033 -0.529 1.402; C 3.182 2.055 0.788; C 2.582 0.754 0.304; C 3.397 0.112 -0.799; O 1.267 1.033 -0.171; H 2.569 2.492 1.577; H 4.188 1.891 1.178; H 3.241 2.768 -0.037; H 2.512 0.058 1.152; H 4.406 -0.112 -0.449; H 2.934 -0.819 -1.132; H 3.466 0.787 -1.654"}}, {"species": "H", "name": "hydrogen atom", "formula": "H", "smiles": "[H]", "spin": "doublet", "⟨S²⟩_in_ωB97M-V": 0.75}], "run_times": ["search over shapes, conformers and spins, with the learned potential OrbMol-v2, 2 runs (14 to 15 atoms): 22 to 23 s each on 4 vCPUs (AMD EPYC, Intel Xeon).", "PBE0-D3(BJ) relaxations and vibrations, in the DFT code, 3 runs (1 to 15 atoms): 4 to 152 s each on 4 vCPUs (AMD EPYC, Intel Xeon).", "single points in four functionals, with PBE0's charges and bond orders, in the DFT code, 3 runs (1 to 15 atoms): 7 to 73 s each on 4 vCPUs (AMD EPYC, Intel Xeon).", "CCSD(T) in a triple-zeta basis, and MP2 in a quadruple-zeta one, in the DFT code, 2 runs (14 to 15 atoms): 48 to 162 s each on 16 vCPUs (AMD EPYC).", "CCSD(T) in a triple-zeta basis, and MP2 in a quadruple-zeta one, in the DFT code (1 atoms): 2 s on 4 vCPUs (AMD EPYC).", "PBE0-D3(BJ) single points of the two unrelaxed fragments, in the DFT code (14 atoms): 6 s on 4 vCPUs (AMD EPYC)."]}